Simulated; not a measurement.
{"material": "amorphous Si₅₆B₃₄Mg₁₀ oxide", "family": "silicate glasses and oxynitrides", "design": {"base": "Si", "second": "B", "second_percent": 34, "third": "Mg", "third_percent": 10, "fourth": null, "fourth_percent": 0, "nitrogen": 0}, "nominal_atomic_percent": {"B": 12.45, "Mg": 3.66, "O": 63.37, "Si": 20.51}, "method": "One cell of this glass, which learned potentials quenched from the melt and DFT then relaxed. One cell's values scatter about the glass's. Springs kept the hot anions from pairing. So fast a quench leaves more disorder than a real glass has, and the composition may really crystallise or unmix. VASP then calculated the cells in r²SCAN+rVV10 at one k-point, without spin. A cell counts as relaxed if no force is over 0.15 eV/Å. A learned potential proposes how the ions follow a strain or a field, and directions in which it slides are pinned. That can leave one cell's modulus a fifth too high. The moduli are Voigt's averages, an upper bound. Neighbours are counted within 1.32 times the cation's usual distance to its three nearest anions, and their means are over the cations. The mean bond length averages each kind of bond's median. The formation energy is from the elements' crystals and molecules, whose runs had their own cutoff and k-meshes, with no correction. The electrons' responses are plain r²SCAN's. The spectrum is of independent electrons on a finer mesh, with the empty bands raised by HSE06's shift. Tauc's line is fitted where α is 30,000 to 200,000 per cm, and no gap is given where it ends well below the cells' lowest transitions. The index is at 633 nm, from ε∞ in a finite field, with that spectrum's dispersion.", "check_against_measurements": {"summary": "Against measurements on dense films and bulk glasses of oxides and oxynitrides, this method's mean error, and its root-mean-square error in a change, were: density 1% low and 5% (45 cases); Young's modulus 18% low and 21% (29 cases); index 1% high and 3% (34 cases); dielectric constant κ 3% low and 37% (76 cases); Tauc gap 13% low and 23% (31 cases, and 1 with no value). Over amorphous materials of all sorts, they were 1% high and 2% for 50 bond lengths, and 1% high and 13% for 53 coordination numbers. No formation energy or thermal conductivity was compared.", "properties": {"density": {"bar": "met", "least_change_taken_as_resolved": "12%"}, "Young's modulus": {"bar": "missed, with an error in a change of 21% (23% among films), against a bar of 11% and 64% for predicting no change", "least_change_taken_as_resolved": "26%"}, "refractive index": {"bar": "missed, with an error in a change of 4.1% among films, against a bar of 3.5% and 19% for predicting no change", "least_change_taken_as_resolved": "7%"}, "dielectric constant κ": {"bar": "missed, with an error in a change of 37% (45% among films), against a bar of 15% and 90% for predicting no change", "least_change_taken_as_resolved": "57%"}, "Tauc gap": {"bar": "missed, with an error in a change of 23%, against a bar of 9% and 39% for predicting no change", "least_change_taken_as_resolved": "26%"}, "mean bond length": {"bar": "missed, with an error in a change of 2.7% among films, against a bar of 2% and 22% for predicting no change", "least_change_taken_as_resolved": "4%"}, "mean coordination number": {"bar": "missed, with an error in a change of 13% (15% among films), against a bar of 10% and 69% for predicting no change", "least_change_taken_as_resolved": "17%"}}}, "caution": "Some of these results are doubtful; see the notes after them.", "atoms_in_the_cell": {"B": 12, "Mg": 4, "O": 62, "Si": 20}, "density_g_per_cm3": 2.097, "youngs_modulus_gpa": 41.271, "mean_coordination": 3.778, "mean_bond_length_angstrom": 1.618, "formation_energy_ev_per_atom": -2.794, "static_dielectric_constant": 3.861, "refractive_index": 1.457, "tauc_gap_ev": 7.526, "bulk_modulus_gpa": 23.422, "shear_modulus_gpa": 17.106, "electronic_dielectric_constant": 2.101, "hse06_gap_between_levels_at_gamma_ev": 6.097, "failures": [], "structure_from_the_learned_potential": {"cubic_cell_side_angstrom": 11.215, "positions_angstrom": {"B": [[0.931, 7.415, 1.781], [2.536, 9.771, 9.423], [0.765, 4.071, 3.096], [4.597, 10.235, 10.904], [0.383, 10.942, 8.911], [9.623, 0.76, 4.577], [1.938, 1.873, 2.892], [3.941, 0.627, 6.942], [9.876, 9.601, 4.309], [7.527, 6.572, 2.589], [8.845, 10.859, 2.573], [6.837, 10.648, 5.101]], "Mg": [[5.306, 6.815, 1.49], [6.805, 1.077, 2.983], [6.584, 9.429, 2.023], [3.752, 0.13, 4.393]], "O": [[7.413, 2.948, 6.885], [9.113, 0.829, 3.301], [9.969, 8.415, 4.98], [0.76, 0.68, 7.991], [4.503, 6.6, 8.814], [3.522, 9.65, 10.336], [1.879, 4.916, 3.089], [9.4, 1.767, 5.479], [6.797, 9.833, 6.208], [4.86, 3.729, 7.153], [9.452, 9.68, 3.01], [10.117, 10.769, 5.023], [11.201, 7.153, 2.734], [2.84, 10.461, 1.967], [5.806, 9.521, 10.927], [9.09, 9.138, 7.362], [3.072, 4.173, 5.264], [4.867, 8.081, 6.015], [8.675, 6.328, 3.293], [2.21, 1.141, 3.958], [0.713, 7.108, 0.465], [5.711, 4.986, 10.048], [3.319, 9.15, 4.176], [2.668, 1.803, 1.681], [0.493, 4.626, 8.411], [3.378, 0.799, 8.171], [1.275, 7.057, 8.475], [4.504, 4.222, 3.126], [7.217, 7.598, 1.792], [1.346, 10.372, 9.721], [2.74, 9.193, 8.187], [2.35, 7.536, 6.104], [2.923, 4.656, 9.649], [6.766, 5.458, 7.591], [9.803, 5.676, 1.06], [2.221, 2.884, 7.248], [5.519, 9.302, 8.371], [4.034, 1.617, 5.984], [10.743, 4.63, 3.293], [6.932, 7.402, 9.483], [10.301, 6.736, 7.09], [10.283, 6.348, 9.734], [0.859, 2.754, 2.907], [0.606, 4.571, 10.991], [4.731, 8.594, 2.062], [3.933, 6.255, 0.337], [4.334, 10.635, 6.401], [7.851, 9.931, 9.457], [0.417, 9.009, 6.967], [4.532, 0.258, 0.263], [2.095, 7.984, 2.151], [10.303, 10.652, 9.123], [8.394, 0.565, 7.632], [6.619, 10.256, 3.87], [6.881, 2.965, 3.037], [7.025, 0.811, 5.341], [6.476, 5.648, 2.7], [7.849, 10.933, 1.7], [3.736, 6.507, 4.139], [6.272, 4.574, 5.104], [4.843, 0.678, 2.831], [1.589, 2.464, 9.673]], "Si": [[6.564, 8.983, 9.568], [8.067, 1.558, 6.393], [3.55, 3.174, 6.394], [8.911, 10.414, 8.343], [6.079, 6.117, 8.91], [4.127, 5.617, 10.136], [6.114, 4.233, 3.495], [6.361, 4.178, 6.661], [11.14, 6.152, 8.368], [3.281, 4.952, 3.866], [1.421, 4.089, 9.681], [3.566, 7.793, 5.095], [10.097, 5.957, 2.646], [10.931, 5.929, 11.164], [5.374, 9.388, 6.796], [10.216, 8.304, 6.582], [1.971, 1.697, 8.309], [1.734, 8.193, 7.436], [3.257, 9.008, 2.492], [3.738, 0.588, 1.664]]}}, "structure_relaxed_by_dft": {"cubic_cell_side_angstrom": 11.214, "positions_angstrom": {"B": [[0.929, 7.422, 1.786], [2.545, 9.761, 9.418], [0.761, 4.078, 3.095], [4.597, 10.215, 10.915], [0.383, 10.933, 8.908], [9.631, 0.766, 4.573], [1.935, 1.868, 2.9], [3.938, 0.624, 6.946], [9.888, 9.599, 4.3], [7.519, 6.57, 2.592], [8.848, 10.858, 2.561], [6.841, 10.648, 5.103]], "Mg": [[5.306, 6.832, 1.49], [6.818, 1.075, 2.964], [6.585, 9.431, 2.029], [3.755, 0.131, 4.41]], "O": [[7.406, 2.956, 6.878], [9.107, 0.83, 3.3], [9.98, 8.414, 4.978], [0.76, 0.676, 7.984], [4.491, 6.601, 8.808], [3.526, 9.633, 10.339], [1.877, 4.922, 3.079], [9.405, 1.773, 5.479], [6.8, 9.832, 6.213], [4.852, 3.727, 7.15], [9.46, 9.678, 2.999], [10.123, 10.769, 5.018], [11.193, 7.16, 2.739], [2.834, 10.463, 1.967], [5.809, 9.5, 10.939], [9.093, 9.139, 7.36], [3.067, 4.176, 5.256], [4.872, 8.078, 6.017], [8.664, 6.322, 3.304], [2.208, 1.12, 3.958], [0.715, 7.109, 0.469], [5.704, 4.993, 10.051], [3.328, 9.152, 4.179], [2.674, 1.811, 1.686], [0.499, 4.622, 8.415], [3.378, 0.796, 8.176], [1.29, 7.051, 8.477], [4.497, 4.211, 3.121], [7.207, 7.603, 1.801], [1.351, 10.355, 9.709], [2.753, 9.192, 8.175], [2.351, 7.533, 6.096], [2.925, 4.646, 9.661], [6.753, 5.463, 7.583], [9.788, 5.695, 1.061], [2.218, 2.882, 7.249], [5.518, 9.309, 8.377], [4.02, 1.615, 5.98], [10.736, 4.638, 3.289], [6.93, 7.401, 9.47], [10.314, 6.737, 7.086], [10.287, 6.357, 9.73], [0.862, 2.757, 2.923], [0.597, 4.577, 10.995], [4.73, 8.608, 2.059], [3.935, 6.274, 0.339], [4.34, 10.632, 6.398], [7.846, 9.935, 9.453], [0.426, 9.01, 6.972], [4.534, 0.242, 0.273], [2.095, 7.983, 2.165], [10.3, 10.65, 9.125], [8.393, 0.57, 7.63], [6.632, 10.257, 3.869], [6.878, 2.955, 3.058], [7.029, 0.813, 5.349], [6.468, 5.637, 2.688], [7.843, 10.93, 1.691], [3.743, 6.507, 4.131], [6.252, 4.588, 5.1], [4.849, 0.675, 2.841], [1.587, 2.458, 9.677]], "Si": [[6.564, 8.982, 9.571], [8.071, 1.567, 6.392], [3.541, 3.176, 6.386], [8.91, 10.416, 8.343], [6.071, 6.116, 8.906], [4.121, 5.621, 10.139], [6.107, 4.23, 3.494], [6.351, 4.182, 6.654], [11.148, 6.15, 8.366], [3.278, 4.953, 3.855], [1.42, 4.085, 9.691], [3.573, 7.791, 5.094], [10.087, 5.967, 2.65], [10.924, 5.937, 11.164], [5.378, 9.387, 6.801], [10.222, 8.306, 6.582], [1.967, 1.695, 8.311], [1.743, 8.188, 7.436], [3.252, 9.01, 2.493], [3.741, 0.59, 1.669]]}}, "notes_on_the_results": {"known_limit": "Over the 6 cells of amorphous Si₅₆B₃₄Mg₁₀ oxide, 4 of the 72 B atoms have only two neighbours. The learned potential's fast quench often leaves such atoms, so boron's coordination here, and the properties that depend on it, needn't be a real glass's."}, "run_times": ["melt and quench on the learned potential PET-MAD-S 1.6 (with VASP's single points, to correct its pressure), 6 runs (96 to 98 atoms): 7,489 to 9,082 s each on 4 vCPUs (AMD EPYC).", "r²SCAN+rVV10 relaxation in VASP, 6 runs (96 to 98 atoms): 270 to 369 s each on 16 vCPUs (AMD EPYC, Intel Xeon).", "r²SCAN response to a field in VASP, 4 runs (96 to 98 atoms): 1,292 to 2,083 s each on 16 vCPUs (AMD EPYC).", "r²SCAN response to a field in VASP (again, by damped steps, as the Born charges had missed their sum rule), 2 runs (96 to 98 atoms): 1,346 to 1,500 s each on 16 vCPUs (AMD EPYC).", "r²SCAN+rVV10 force constants in VASP, 4 runs (96 to 98 atoms): 392 to 869 s each on 16 vCPUs (AMD EPYC, Intel Xeon).", "r²SCAN+rVV10 elastic constants in VASP, 5 runs (96 to 98 atoms): 855 to 1,111 s each on 16 vCPUs (AMD EPYC, Intel Xeon).", "HSE06 levels in VASP, 4 runs (96 to 98 atoms): 127 to 220 s each on 16 vCPUs (AMD EPYC).", "r²SCAN optical spectrum in VASP, 4 runs (96 to 98 atoms): 481 to 703 s each on 16 vCPUs (AMD EPYC, Intel Xeon).", "r²SCAN+rVV10 elastic constants in VASP, with no result: 810 s on 16 vCPUs (AMD EPYC)."]}